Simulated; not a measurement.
{"formula": "KLiBaF4", "space_group": "Cmcm", "property": "effective masses", "method": {"name": "r²SCAN without spin–orbit coupling or phonons, as the bare bands' conductivity masses, averaged over each edge's carriers at 300 K", "program": "The DFT code and BoltzTraP2 26.3.1", "known_error": "We have no test on bands as narrow as its holes', whose masses depend strongly on the functional, and whose real carriers often hop as small polarons, while in our tests the electrons' masses of 12 semiconductors were 8% off HSE06's."}, "notes": ["A carrier's mass is the harmonic mean over directions.", "The distance to the next band is the least at one k-point, among the states within 0.1 eV of the edge.", "Values are capped at 50 mₑ. A heavier mass is only rough, and the interpolation's noise can make it far too light.", "Coordinates of k are in the reciprocal axes of the conventional cell.", "The remaining notes are on the crystal's structure and ground state.", "The gap of a halide in r²SCAN is typically 25 to 35% too narrow, by our tests."], "structure": {"cell": {"a": 5.518, "b": 13.799, "c": 5.479}, "sites": [["K", "4c", 0, 0.1094, 0.25], ["Li", "4c", 0, 0.7625, 0.25], ["Ba", "4c", 0, 0.3816, 0.25], ["F", "4c", 0, 0.5727, 0.25], ["F", "4c", 0, 0.9112, 0.25], ["F", "8d", 0.25, 0.25, 0]], "relaxed_in": "r²SCAN", "starting_structure": "a calculated one from the Alexandria database"}, "values": {"electron_mass_mₑ": 0.6, "electron_masses_by_direction_mₑ": {"along a": 0.54, "along c": 0.55, "along b": 0.75}, "electron_density_of_states_mass_mₑ": 0.59, "effective_density_of_conduction_states_at_300_K_per_cm3": 1.1e+19, "conduction_bottom_at": "Γ", "distance_to_the_next_conduction_band_eV": 0.5, "hole_mass_mₑ": 3.9, "hole_masses_by_direction_mₑ": {"along c": 2.0, "along a": 3.9, "along b": "over 50"}, "hole_density_of_states_mass_mₑ": 6.6, "effective_density_of_valence_states_at_300_K_per_cm3": 4.3e+20, "valence_top_at": "zone-boundary point k = (0, 1, 0)", "distance_to_the_next_valence_band_eV": 0.03}, "ground_state": {"method": "r²SCAN", "program": "dft", "energy_above_hull_meV_per_atom": 16, "magnetic_order": "none"}, "notes_on_the_results": {"notes": ["The valence band comes within 0.02 eV of its top at Γ too.", "Holes, whose edge lies at the zone-boundary point k = (0, 1, 0): 1.96 mₑ along c, 3.90 along a and 1100 along b, with a harmonic mean of 3.91. Their band comes within 0.02 eV of that edge at Γ, where the gap counts as direct. Their density-of-states mass, with all bands and valleys, is 6.64 mₑ. At the edge's own wavevector, the next band lies 0.14 eV lower. Among the states within 0.1 eV of the edge, that vertical distance falls to about 0.03 eV."]}, "run_times": {"this_property": ["r²SCAN single point with band energies, 2 runs (14 atoms, 48 k-points): 12 s (bands at 1 k-point) and 28 s (bands at 58 k-points) on 4 vCPUs (Intel Xeon).", "r²SCAN single point with band energies, 4 runs (14 atoms, 48 k-points): from 15 s (bands at 153 k-points) to 38 s (bands at 250 k-points) on 16 vCPUs (Intel Xeon), summing to 98 s.", "BoltzTraP2, band interpolation and Boltzmann transport (14 atoms, 9 bands, 437 irreducible k-points): 7 s on 4 vCPUs (AMD EPYC).", "Together these used 29 vCPU-minutes."]}}